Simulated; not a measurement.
{"material": "amorphous In₁₉Sn₁₁Se₇₀", "nominal_atomic_percent": {"In": 19.0, "Se": 70.0, "Sn": 11.0}, "how_its_cells_were_made": "A learned potential (a NEP) cooled 6 melts of about 99 atoms (starting temperature 1200 K) at 2.1 to 6.3 K/ps, under 0.3 GPa, and another, PET-MAD, annealed them. VASP, in r²SCAN+rVV10 without spin, then relaxed each glass's atoms and volume at 0 K. The melts were cooled under a load, which was chosen to bring six trial glasses near their measured densities. So fast a quench leaves more disorder than a real glass has, and the composition may really crystallise or unmix.", "remarks": ["Some of these results are doubtful; see the notes after them."], "cell": "Number 1 of 5. One cell's values scatter about the glass's.", "atoms_in_the_cell": {"In": 18, "Se": 68, "Sn": 11}, "structure": {"method": "A learned potential's quench, last relaxed in r²SCAN+rVV10 by our DFT code.", "cubic_cell_side_angstrom": 14.102, "positions_angstrom": {"In": [[6.21, 11.52, 4.26], [13.99, 2.79, 13.87], [9.3, 9.96, 11.19], [13.5, 13.42, 11.81], [12.4, 5.92, 7.2], [6.11, 9.8, 12.54], [11.76, 1.79, 6.99], [7.04, 4.83, 13.49], [4.34, 12.67, 1.32], [8.39, 3.5, 2.73], [5.45, 1.38, 3.34], [5.85, 5.37, 3.71], [12.18, 10.32, 13.66], [13.81, 1.21, 3.73], [2.38, 4.03, 2.11], [0.37, 7.22, 0.28], [8.92, 10.59, 7.11], [2.2, 10.01, 12.58]], "Se": [[2.19, 6.66, 2.05], [8.19, 6.99, 0.16], [9.54, 4.62, 11.01], [10.53, 3.2, 1.33], [11.11, 1.02, 3.6], [11.27, 1.95, 9.51], [6.79, 7.83, 8.86], [11.73, 8.64, 11.62], [4.86, 10.69, 6.5], [7.54, 2.08, 4.68], [12.57, 4.45, 12.53], [2.12, 11.45, 7.07], [7.92, 8.56, 5.62], [9.04, 1.16, 8.86], [3.65, 12.31, 12.98], [4.15, 9.33, 10.72], [2.23, 1.04, 10.5], [13.8, 4.64, 8.96], [0.55, 0.22, 13.99], [7.81, 4.54, 9.42], [8.57, 13.56, 10.52], [10.1, 1.25, 0.12], [5.62, 1.38, 12.8], [5.98, 3.61, 1.45], [11.32, 12.6, 12.82], [6.26, 1.53, 8.29], [10.69, 11.43, 9.18], [8.49, 2.95, 12.32], [13.93, 3.4, 2.37], [2.43, 3.65, 13.56], [4.47, 8.7, 0.22], [5.21, 5.18, 11.62], [1.4, 7.26, 11.96], [4.01, 0.23, 5.51], [11.01, 13.8, 5.61], [13.8, 1.25, 10.16], [10.29, 9.65, 1.17], [0.22, 1.69, 6.29], [11.87, 8.33, 2.35], [3.53, 3.25, 7.81], [6.69, 13.24, 2.25], [11.34, 13.73, 1.54], [0.35, 12.86, 3.35], [11.05, 10.35, 5.18], [3.69, 10.87, 3.04], [13.92, 12.34, 7.27], [7.62, 9.49, 3.51], [4.61, 12.59, 9.69], [2.99, 7.29, 7.32], [7.95, 11.57, 12.78], [10.8, 4.03, 5.82], [10.93, 8.04, 4.43], [7.83, 7.8, 11.95], [13.83, 8.45, 8.07], [3.06, 3.22, 10.08], [12.22, 5.96, 0.22], [0.15, 5.63, 5.18], [7.86, 12.83, 6.11], [10.27, 7.21, 7.84], [3.24, 0.87, 1.93], [4.66, 7.77, 3.96], [6.35, 5.29, 6.41], [7.32, 10.1, 9.19], [8.31, 6.06, 3.06], [0.74, 11.4, 10.69], [0.67, 9.34, 4.14], [0.45, 9.93, 0.53], [3.76, 3.74, 4.28]], "Sn": [[8.84, 5.19, 7.19], [3.96, 7.23, 12.26], [2.2, 7.37, 4.88], [3.02, 1.01, 13.22], [6.14, 0.3, 10.58], [5.44, 7.93, 6.6], [2.45, 12.4, 4.7], [12.8, 10.09, 9.77], [1.19, 4.04, 7.0], [13.46, 10.14, 6.15], [5.57, 13.2, 7.38]]}}, "density": {"method": "The volume that VASP's r²SCAN+rVV10 gave after the learned potential's quench.", "known_error": "It was about 4% under the measured density in 32 chalcogenide glasses and films.", "g_per_cm3": 5.18}, "thermal_conductivity": {"method": "Calculated by the harmonic theory of Allen and Feldman, in r²SCAN+rVV10 without spin, by our plane-wave PAW DFT code. That relaxed the cell's atoms again at its volume, to 0.003 eV/Å, and found its force constants by perturbation theory, at 300 eV and Γ. They were interpolated to 4×4×4 wavevectors. The long-ranged forces of the Born charges are left out in this cell, where the filled and empty levels at that k-point, which may be a defect's, lie within 0.5 eV, and the levels there are smeared by 0.05 eV. A mode's diffusivity sums its couplings to the others by the heat flux, and we gave that sum's delta function a Gaussian's standard deviation of 0.38 meV, which is four spacings of the lower half of the modes. The modes have Bose–Einstein statistics, and the structure is frozen at every temperature. Anharmonicity, the long free paths of sound waves, any electrons' heat and a film's interfaces are left out.", "known_error": "It usually reads low, and it failed its check on changes. For about 35 chalcogenide glasses and films at room temperature, it gave a median of about 0.75 of the measured value, and 0.6 to 1.15 for eight in ten. Most bulk selenides read about 0.7, as did Ge₂Sb₂Te₅, the best-measured film, while one laboratory's films and two Te-rich glasses mostly read high. It followed the changes among bulk Ge–Ga–Se glasses, but among like tellurides it did worse than assuming none. Other temperatures are unchecked, and many such glasses soften or crystallise below 600 K.", "at_300_k_w_per_m_k": 0.18, "along_x_y_and_z_at_300_k_w_per_m_k": [0.202, 0.171, 0.167], "by_temperature_w_per_m_k": {"100 K": 0.162, "150 K": 0.173, "200 K": 0.177, "250 K": 0.179, "300 K": 0.18, "400 K": 0.182, "500 K": 0.182, "600 K": 0.182}}, "notes_on_the_results": {"remarks": ["5 of the 6 melts showed Bragg peaks at first, and ended amorphous only when cooled again, faster.", "1 of the 6 melts ended with crystallites or stacked layers, and is left out."]}, "run_times": ["r²SCAN+rVV10 relaxation, perturbation theory and Allen–Feldman sums in our DFT code (97 atoms): 890 s on 16 vCPUs (AMD EPYC)."]}